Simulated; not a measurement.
{"formula": "VFeRuPt", "space_group": "Pmmm", "property": "relaxed structure and formation energy", "method": {"name": "r²SCAN", "program": "dft", "known_error": "On magnetic metals in our tests, it missed measured formation enthalpies by 0.08 eV per atom and volumes by 2% on average. Its competing phases and elements may have used any of our builds. Put on one zero, their energies agreed within 0.13 meV per atom in nine of ten, but about one magnetic run in fifty ended in another state."}, "notes": ["A learned potential took the relaxation's first steps, and DFT finished it. No distortion of lower symmetry was looked for, except any that an order of spins or orbitals brings, so the crystal may be unstable against one.", "The values with spin–orbit coupling rest on a further run, with no atom moved and the spins started along c. All the others leave it out.", "The hull is built from a list of measured and predicted phases of these elements, in the same method. Most of those were relaxed by a learned potential and then loosely by DFT, which in a few left the potential's cell as it was.", "In our tests the cohesive energies of 22 transition metals missed by 0.4 eV per atom on average, and a compound carries its elements' errors in proportion.", "The states at the Fermi level are averaged over about 0.1 eV.", "Our list of phases has no other structure of this formula, so none was compared.", "r²SCAN puts the magnetic metals Cr, Fe and Co too low in energy beside many of their compounds, so one that has been made can seem unstable, most of all where that element is among its competing phases. In our tests, the formation energies of CoSb, Co₂P, Zr₂Co, HfCo₂, FeGe, FeSi and Cr₃Si lay about 0.1 to 0.2 eV per atom above measured ones, but those of Pt's alloys with Cr or Fe (CrPt₃, FePt, FePt₃ and Fe₃Pt) lay about as far below.", "The magnetic orders were compared without spin–orbit coupling, which is strong on Ru, and can change which is lowest.", "r²SCAN can give a metal moments that are too large, or that the real one lacks, and can choose the wrong order."], "values": {"formation_energy_eV_per_atom": -0.339, "energy_above_hull_meV_per_atom": 46, "cohesive_energy_eV_per_atom": 5.67, "band_gap_eV": 0.0, "states_at_fermi_level_per_eV_per_atom": 0.68, "unenhanced_sommerfeld_coefficient_mJ_per_K2_per_mol_of_atoms": 1.59, "density_g_per_cm3": 12.24, "volume_Å3_per_atom": 13.66, "magnetic_order": "ferrimagnetic", "kind_of_order_is_decided_in_this_method": true, "net_moment_μB_per_formula_unit": 2.5, "formation_energy_with_spin_orbit_eV_per_atom": -0.336, "band_gap_with_spin_orbit_eV": 0.0, "states_at_fermi_level_with_spin_orbit_per_eV_per_atom": 0.7, "dimensions_of_bonding": 3, "is_polar": false, "nearest_neighbours_Å": {"Fe–Pt": 2.62, "V–Ru": 2.62}, "neighbours": {"V": "4 Ru at 2.62 Å, 4 Pt at 2.68 Å and 4 Fe at 2.76 Å [cuboctahedron]", "Fe": "4 Pt at 2.62 Å, 4 Ru at 2.68 Å and 4 V at 2.76 Å [cuboctahedron]", "Ru": "4 V at 2.62 Å, 4 Fe at 2.68 Å and 4 Pt at 2.76 Å [cuboctahedron]", "Pt": "4 Fe at 2.62 Å, 4 V at 2.68 Å and 4 Ru at 2.76 Å [cuboctahedron]"}, "shortest_distances_of_other_pairs_Å": {"V–V": 3.6, "Fe–Fe": 3.6, "Ru–Ru": 3.6, "Pt–Pt": 3.6}, "lowest_mixture_of_other_formulas": [{"formula": "VFePt2", "space_group": "Pmmn", "share_of_atoms": 0.5, "formation_energy_eV_per_atom": -0.55, "structure_is_by_analogy": true}, {"formula": "VFeRu2", "space_group": "Fm-3m", "share_of_atoms": 0.5, "formation_energy_eV_per_atom": -0.219, "structure_is_from": "the Materials Project"}], "energy_above_that_mixture_meV_per_atom": 46}, "structure": {"cell": {"a": 3.599, "b": 3.819, "c": 3.977}, "sites": [["V", "1a", 0, 0, 0], ["Fe", "1g", 0, 0.5, 0.5], ["Ru", "1f", 0.5, 0.5, 0], ["Pt", "1d", 0.5, 0, 0.5]], "relaxed_in": "r²SCAN", "before_relaxation": {"source": "a calculated one from the Alexandria database", "space_group": "Pmmm", "cell": {"a": 3.664, "b": 3.8, "c": 3.896}, "sites": [["V", "1a", 0, 0, 0], ["Fe", "1g", 0, 0.5, 0.5], ["Ru", "1f", 0.5, 0.5, 0], ["Pt", "1d", 0.5, 0, 0.5]]}}, "notes_on_the_results": {"notes": ["The formation energy is relative to bcc V, ferromagnetic bcc Fe, hcp Ru and fcc Pt."]}, "run_times": {"relaxation_and_ground_state": ["The learned potential PET-OMat, first guess at the structure, which DFT may not use (4 atoms): 13 s on 4 vCPUs (AMD EPYC).", "r²SCAN single point (4 atoms, 180 k-points, spin-polarised): 14 s on 4 vCPUs (AMD EPYC).", "r²SCAN relaxation, 4 runs (spin-polarised): from 12 s (4 atoms, 686 k-points, 6 steps) to 43 s (8 atoms, 784 k-points, 6 steps) on 16 vCPUs (AMD EPYC), summing to 1.8 min.", "r²SCAN single point, 18 runs (light settings): from 6 s (4 atoms, 588 k-points) to 29 s (8 atoms, 320 k-points, spin-polarised) on 4 vCPUs (AMD EPYC), summing to 4.4 min.", "r²SCAN single point (8 atoms, 784 k-points, spin-polarised): 19 s on 16 vCPUs (AMD EPYC).", "r²SCAN single point with band energies (4 atoms, 3,744 k-points, bands at 618 k-points, spin-polarised): 18 s on 16 vCPUs (AMD EPYC).", "r²SCAN single point with density of states (4 atoms, 2,662 k-points, spin-polarised): 14 s on 16 vCPUs (AMD EPYC).", "r²SCAN+SOC single point with density of states (4 atoms, 2,662 k-points): 34 s on 16 vCPUs (AMD EPYC).", "Together these used 71 vCPU-minutes."]}}